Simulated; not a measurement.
{"formula": "TlInP2Se6", "space_group": "P-1", "property": "relaxed structure and ground state", "method": {"name": "r²SCAN", "program": "dft", "spin_orbit_shift_from": {"band gap": "r²SCAN+SOC", "formation energy": "r²SCAN+SOC"}, "in_general": "The crystal is relaxed with density functional theory in a plane-wave PAW code, using r²SCAN, a meta-GGA functional, with spin. DFT starts from a learned potential's guess (PET-MAD or PET-OMat) where that lies near the starting structure, and from the starting structure too where the guess goes far. A few collinear magnetic orders are tried wherever a moment survives, and the relaxation keeps the starting symmetry unless such an order lowers it. All this is at 0 K, for perfectly ordered crystals, without zero-point energy, spin–orbit coupling, a Hubbard U or long-range dispersion forces."}, "values": {"volume_Å3_per_atom": 28.25, "density_g_per_cm3": 5.02, "formation_energy_eV_per_atom": -0.382, "cohesive_energy_eV_per_atom": 3.02, "band_gap_eV": 1.83, "least_direct_gap_eV": 1.95, "formation_energy_with_spin_orbit_eV_per_atom": -0.366, "band_gap_with_spin_orbit_eV": 1.8, "magnetic_order": "none"}, "structure": {"cell": {"a": 6.532, "b": 7.839, "c": 12.267, "alpha": 101.51, "beta": 93.66, "gamma": 111.76}, "sites": [["Tl", "2i", 0.1766, 0.3145, 0.0373], ["In", "2i", 0.2922, 0.07, 0.5909], ["P", "2i", 0.08, 0.6677, 0.2937], ["P", "2i", 0.1994, 0.9491, 0.2461], ["Se", "2i", 0.0419, 0.2735, 0.5407], ["Se", "2i", 0.0926, 0.9778, 0.7709], ["Se", "2i", 0.1804, 0.5385, 0.8338], ["Se", "2i", 0.3261, 0.9204, 0.0902], ["Se", "2i", 0.3694, 0.5924, 0.3125], ["Se", "2i", 0.4631, 0.1494, 0.3898]], "relaxed_in": "r²SCAN", "starting_structure": "a measured one from the Crystallography Open Database", "before_relaxation": {"space_group": "P-1", "cell": {"a": 6.431, "b": 7.5, "c": 12.124, "alpha": 100.55, "beta": 93.74, "gamma": 113.45}, "sites": [["Tl", "2i", 0.1888, 0.3281, 0.0387], ["In", "2i", 0.2938, 0.0696, 0.5937], ["P", "2i", 0.066, 0.6531, 0.2967], ["P", "2i", 0.1999, 0.946, 0.2467], ["Se", "2i", 0.0563, 0.285, 0.5373], ["Se", "2i", 0.0946, 0.9807, 0.7765], ["Se", "2i", 0.2043, 0.5604, 0.8306], ["Se", "2i", 0.329, 0.9095, 0.0897], ["Se", "2i", 0.3573, 0.5744, 0.3171], ["Se", "2i", 0.4689, 0.1586, 0.39]]}}, "measured": ["Measured at 175 K: a = 6.431 Å, b = 7.500 Å, c = 12.124 Å, α = 100.55°, β = 93.74° and γ = 113.45° (McGuire et al., Chemistry of Materials, 2005; COD 4000513). The relaxed volume is 8.4% larger. In the measured cell, the relaxed fractional coordinates put every atom within 0.19 Å of its measured place."], "notes_on_the_results": {"notes": ["Relaxed TlInP₂Se₆: space group P-1, 20 atoms in the primitive cell, 28.25 Å³ per atom, 5.02 g/cm³", "Neighbours: Tl has 7 Se at 3.21 to 3.73 Å [1 more Se at 4.04 Å]. In has 6 Se at 2.72 to 2.86 Å [InSe₆ octahedron, angles 82 to 102°]. P1 and P2 have 3 Se at 2.14 to 2.25 Å and 1 P at 2.26 Å. Se1 and Se6 have 1 P at 2.25 Å and 2 In at 2.78 to 2.86 Å. Se2 has 1 P at 2.19 Å, 1 In at 2.72 Å (P–Se–In 103°) and 2 Tl at 3.63 and 3.68 Å. Se3 has 1 P at 2.14 Å and 2 Tl at 3.32 Å. Se4 has 1 P at 2.14 Å and 2 Tl at 3.21 and 3.73 Å. Se5 has 1 P at 2.19 Å, 1 In at 2.72 Å (P–Se–In 103°) and 1 Tl at 3.49 Å. The shortest Tl–P distance is 3.83 Å and In–In 3.94 Å.", "DFT ends in this structure both from the starting structure and from a learned potential's guess.", "Formation energy: −0.382 eV per atom, from hcp Tl (space group P6_3/mmc), tetragonal In (space group I4/mmm), black P (space group Cmce; measured enthalpies usually start from red P or else from white P, which lies higher) and trigonal Se (space group P3_121).", "Magnetism: no moments survive from a start with parallel spins.", "Band gap (r²SCAN): 1.83 eV, indirect, from a point near k = (0.41, −0.34, 0.5) to a point near k = (0, 0.07, −0.33). The least direct gap is 1.95 eV, at a point near k = (−0.45, 0.33, 0.42). Here k is in the reciprocal axes of the conventional cell.", "Band gap in r²SCAN, with spin–orbit coupling: 1.80 eV, against 1.83 eV without it. With it the least direct gap is 1.91 eV.", "In r²SCAN the coupling raises the formation energy by 0.016 eV per atom, to −0.366."]}, "run_times": {"this_calculation": ["r²SCAN single point, 2 runs (20 atoms, 18 k-points, spin-polarised): 12 to 17 s each on 16 vCPUs (AMD EPYC).", "r²SCAN single point (20 atoms, 12 k-points): 9 s on 4 vCPUs (AMD EPYC).", "r²SCAN relaxation, 3 runs (20 atoms): from 23 s (18 k-points, 8 steps) to 44 s (84 k-points, 2 steps) on 16 vCPUs, summing to 91 s.", "r²SCAN single point with band energies, 3 runs (20 atoms, 18 k-points): from 22 s (bands at 45 k-points) to 59 s (bands at 110 k-points) on 16 vCPUs, summing to 1.7 min.", "r²SCAN+SOC single point with band energies (20 atoms, 12 k-points, bands at 17 k-points): 44 s on 16 vCPUs (Intel Xeon).", "Together these used 72 vCPU-minutes."]}}